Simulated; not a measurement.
{"formula": "CoIrO4", "space_group": "Cmmm", "property": "relaxed structure and formation energy", "method": {"name": "r²SCAN+U (U = 2.3 eV on Co)", "program": "our DFT code", "known_error": "On oxides and halides with a U in our tests, it missed measured formation enthalpies by 0.03 eV per atom and volumes by 1% on average. Its competing phases and elements may have used any of our builds. Put on one zero, their energies agreed within 0.13 meV per atom in nine of ten, but about one magnetic run in fifty ended in another state."}, "notes": ["A learned potential took the relaxation's first steps, and DFT finished it. No distortion of lower symmetry was looked for, except any that an order of spins or orbitals brings, so the crystal may be unstable against one.", "The values with spin–orbit coupling rest on a further run, with no atom moved and the spins started along c. All the others leave it out. In our tests on six compounds, our DFT code and VASP differed by 0.01 eV per atom on average in the coupling's effect on the formation energy.", "The hull is built from a list of measured and predicted phases of these elements, in the same method. Most of those were relaxed by a learned potential and then loosely by DFT, which in a few left the potential's cell as it was.", "The energies of the metals with a U, and of O₂, F₂ and Cl₂, each have a shift that is fitted to measured formation enthalpies.", "The states at the Fermi level are averaged over about 0.1 eV.", "A label such as O1 counts that element's sites, in the structure's order.", "The formation energy is relative to Co's fitted energy, fcc Ir and O₂'s fitted energy.", "The magnetic orders were compared without spin–orbit coupling, which is strong on Ir, and can change which is lowest.", "r²SCAN+U can choose the wrong magnetic order, or give one to a crystal that really has none."], "caution": "Some of these results are doubtful; see the notes after them.", "values": {"formation_energy_eV_per_atom": -1.042, "energy_above_hull_meV_per_atom": 15, "band_gap_eV": 0.0, "states_at_fermi_level_per_eV_per_atom": 0.25, "unenhanced_sommerfeld_coefficient_mJ_per_K2_per_mol_of_atoms": 0.6, "density_g_per_cm3": 8.37, "volume_Å3_per_atom": 10.42, "magnetic_order": "ferrimagnetic", "kind_of_order_is_decided_in_this_method": false, "net_moment_μB_per_formula_unit": 1.92, "formation_energy_with_spin_orbit_eV_per_atom": -1.061, "band_gap_with_spin_orbit_eV": 0.0, "states_at_fermi_level_with_spin_orbit_per_eV_per_atom": 0.27, "dimensions_of_bonding": 3, "is_polar": false, "nearest_neighbours_Å": {"Ir–O": 1.85, "Co–O": 1.99}, "neighbours": {"Co": "6 O (2 at 1.99 and 4 at 2.01 Å) [CoO₆ octahedron, angles 79 to 101°]", "Ir": "6 O (2 at 1.85 and 4 at 1.98 Å) [IrO₆ octahedron, angles 77 to 103°]", "O1": "1 Ir at 1.85 Å and 2 Co at 2.01 Å", "O2": "2 Ir at 1.98 Å and 1 Co at 1.99 Å"}, "shortest_distances_of_other_pairs_Å": {"Co–Co": 3.11, "Ir–Ir": 3.11, "Co–Ir": 3.49}, "lowest_mixture_of_other_formulas": [{"formula": "Co2IrO6", "space_group": "P4_2/mnm", "share_of_atoms": 0.75, "formation_energy_eV_per_atom": -1.034, "structure_is_from": "Alexandria"}, {"formula": "IrO2", "space_group": "P4_2/mnm", "share_of_atoms": 0.25, "formation_energy_eV_per_atom": -1.048, "structure_is_from": "the Materials Project"}], "energy_above_that_mixture_meV_per_atom": -5}, "structure": {"cell": {"a": 6.246, "b": 6.443, "c": 3.107}, "sites": [["Co", "2a", 0, 0, 0], ["Ir", "2c", 0.5, 0, 0.5], ["O", "4h", 0.2042, 0, 0.5], ["O", "4i", 0, 0.3091, 0]], "relaxed_in": "r²SCAN+U (U = 2.3 eV on Co)", "before_relaxation": {"source": "a calculated one, made by putting other elements into a structure from the Materials Project or the Crystallography Open Database and relaxing it with the learned potential PET-OMat", "space_group": "Cmmm", "cell": {"a": 6.207, "b": 6.291, "c": 3.068}, "sites": [["Co", "2a", 0, 0, 0], ["Ir", "2c", 0.5, 0, 0.5], ["O", "4h", 0.1912, 0, 0.5], ["O", "4i", 0, 0.3017, 0]]}}, "notes_on_the_results": {"notes": ["Through its 6 O, Co shares edges with 2 Co, and corners with 8 Ir. Through its 6 O, Ir shares edges with 2 Ir, and corners with 8 Co.", "The crystal lies 15 meV per atom above another structure of this formula, one from Alexandria in space group I4_1md. That structure has a formation energy of −1.057 eV per atom and 9.7 Å³ per atom, and is listed with 12 atoms in its primitive cell. On its own mesh of k-points, that structure's gap is zero in r²SCAN+U (a full calculation may find another magnetic order, and a gap that differs by about 1 eV).", "The magnetic order is undecided, since the states that were compared may fill their orbitals differently.", "Occupations of the d shells' natural orbitals, out of 1 for each spin, with U = 2.3 eV on Co: Co, majority 0.99 × 2, 0.98, 0.95, 0.93 and minority 0.99, 0.86, 0.18, 0.16, 0.09.", "The electrons with a U may settle in several states, and this is the lowest that a search found in this cell.", "Its electrons could fill whole bands, but these overlap the next by at least 0.89 eV.", "The crystal comes out as a metal with its U, which suits insulators: a U favours moments, and an order of charges or orbitals that would open a gap can be missed."]}, "run_times": {"relaxation_and_ground_state": ["Our DFT code, r²SCAN+U single point, 13 runs (spin-polarised): from 8 s (6 atoms, 72 k-points, light settings) to 3.9 min (12 atoms, 256 k-points, light settings) on 4 vCPUs (AMD EPYC), summing to 18 min.", "Our DFT code, r²SCAN+U single point, 2 runs (24 atoms, 128 k-points, spin-polarised, light settings): 38 s to 3.5 min each on 16 vCPUs (AMD EPYC).", "Our DFT code, r²SCAN+U single point (24 atoms, 384 k-points, spin-polarised): 6.7 min on 32 vCPUs (AMD EPYC).", "Our DFT code, r²SCAN+U search for the lowest filling of the orbitals, 3 runs (6 atoms, 54 k-points, spin-polarised, light settings): 7 to 98 s each on 4 vCPUs (AMD EPYC), summing to 2.5 min.", "Our DFT code, r²SCAN+U single point, 17 runs: from 6 s (6 atoms, 448 k-points, light settings) to 63 s (12 atoms, 216 k-points, spin-polarised, light settings) on 4 vCPUs (AMD EPYC), summing to 6.3 min.", "Our DFT code, r²SCAN+U single point, 6 runs (spin-polarised): from 13 s (12 atoms, 224 k-points, light settings) to 61 s (24 atoms, 128 k-points, light settings) on 16 vCPUs (AMD EPYC), summing to 2.6 min.", "Our DFT code, r²SCAN+U relaxation, 6 runs (spin-polarised): from 11 s (6 atoms, 700 k-points, 6 steps) to 69 s (24 atoms, 180 k-points, 9 steps) on 16 vCPUs (AMD EPYC), summing to 3.5 min.", "Our DFT code, r²SCAN+U single point, with its SCF unconverged (24 atoms, 384 k-points, spin-polarised): 4.9 min on 16 vCPUs (AMD EPYC).", "Our DFT code, r²SCAN+U single point with band energies (6 atoms, 1,440 k-points, bands at 527 k-points, spin-polarised): 12 s on 16 vCPUs (AMD EPYC).", "Our DFT code, r²SCAN+U single point with density of states (6 atoms, 432 k-points, 3,456-point k-mesh for the density of states, spin-polarised): 15 s on 16 vCPUs (AMD EPYC).", "Our DFT code, r²SCAN+U+SOC single point with density of states (6 atoms, 432 k-points, 3,456-point k-mesh for the density of states): 61 s on 16 vCPUs (AMD EPYC).", "Together these used 9.8 vCPU-hours."]}}